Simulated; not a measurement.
{"property": "adsorption energy beyond DFT", "adsorbate": "Hacac", "adsorbate_name": "acetylacetone (enol)", "adsorbate_formula": "C5H8O2", "surface": "TiN(111), with a full layer of O in the places of the next N", "series": ["Adsorption of the β-diketones on TiN(111), with a full layer of O in the places of the next N, changing the end groups", "Adsorption of Hacac on TiN(111), changing how the surface is ended"], "definition": "The energy of the slab with one adsorbate, less those of the relaxed clean slab and the free adsorbate, so that a negative one means binding. It has no zero-point, thermal or spin–orbit term.", "slab": "The slab was cut from the bulk crystal, with 7 atomic layers, of which 4 are Ti. The lowest 3 are held at the bulk's places. A held layer of O covers its back. Its cell has 48 Ti, 36 N and 24 O, and one adsorbate on one side, which is 1.08 per nm².", "structures": "A value beyond DFT is from single points on r²SCAN+rVV10's lattice and structures, and not at its own minimum. The structure with the adsorbate is the lowest found in which it stays whole, from poses that learned potentials proposed. 1 of its O is bonded to 1 Ti of the surface. It donates 1 hydrogen bond. Within the slab 3 Ti–N bonds opened.", "methods": {"RPA": "Exact exchange and the RPA's correlation on PBEsol's orbitals, with PAW, cutoffs of 570 eV for the orbitals and 200 eV for the response, and the DFT code's own corrections for that cutoff and for the mesh. It takes the whole slab, without spin, in a cell 26 Å high, with a shifted 2×2 mesh, and the free adsorbate in a box. The slab has Fermi–Dirac smearing of 0.1 eV.", "the functionals": "Plane-wave PAW DFT, with a dipole correction and Gaussian smearing of 0.2 eV, extrapolated to none. r²SCAN+rVV10 relaxed the slabs at a cutoff of 570 eV with a shifted 2×2 mesh, and their energies are single points with a shifted 3×3 mesh. rev-vdW-DF2 and vdW-DF2 each relaxed the lowest structure and its references again, with no search of its own (so a looser form may be lower in it) and with the slab scaled to its own lattice, at 510 eV (570 for vdW-DF2). The free adsorbate is in a box, at Γ with 0.01 eV of smearing, relaxed from a conformer that the learned potential OrbMol chose. The DFT code's cutoffs are the middle of a smooth edge, and its single points have its search for lower electronic states. The slab's runs have no spin."}, "known_errors": {"beyond DFT": "This sort of face and adsorbate is unchecked against measurements. In tests of convergence alone, a finer mesh or a higher response cutoff moved the RPA by 0.01 eV (1%) on average.", "the functionals": "This sort of face wasn't checked against measurements. On others r²SCAN+rVV10 mostly bound small adsorbates too strongly, with mean errors of 23% for atoms, radicals and CO on bare metals, 31% for other molecules there and 41% on bare conducting compounds. Against the RPA on its own structures, on Cu, Ru, Mo and TiN, r²SCAN+rVV10 bound molecules more strongly by 0.42 eV on average (44%, in 38 cases), and atoms and radicals by 0.45 eV (12%, in 17). rev-vdW-DF2 did so by 21% and 13%. In 70 random cases, two searches that were at least as thorough as this one differed by over 0.05 eV in five (by up to 1.2 eV, or about 50%), and in a sixth only one of them found a minimum with the molecule whole. So a lower structure is missed in a few per cent or more. In 25 cases, 1.3 to 2 times the area moved the energy by 0.02 eV on average (1%), and 0.19 at most. On ten metallic faces two more held layers moved CO's and O's energies by 0.06 eV on average (2%), and by 0.13 at most."}, "notes": ["The full, ordered layer is an idealised ending.", "In r²SCAN+rVV10 the search also met a lower product of a reaction, so the whole adsorbate is at best metastable."], "adsorption_energy_eV": {"RPA": -0.8, "r²SCAN+rVV10": -1.08, "rev-vdW-DF2": -0.91, "vdW-DF2": -1.56}, "agreement": "All the methods agree on the sign.", "structure": {"about": "In Å, from the slab's nearest atom, with z along the outward normal.", "cell_ang": [[10.347, 0.0, 0.0], [-5.174, 8.961, 0.0], [0.0, 0.0, 30.0]], "adsorbate": ["C 3.21 4.76 3.44", "C 2.21 3.72 3.04", "O 1.14 4.17 2.46", "C 2.48 2.37 3.23", "C 1.77 1.28 2.73", "C 2.31 -0.09 2.81", "O 0.59 1.46 2.20", "H 2.70 5.59 3.93", "H 3.67 5.15 2.53", "H 3.99 4.35 4.08", "H 3.42 2.14 3.71", "H 1.69 -0.68 3.49", "H 2.25 -0.58 1.83", "H 3.34 -0.11 3.15", "H 0.33 0.72 1.58"], "nearest_atoms_of_the_slab": ["O 0.00 0.00 0.00", "Ti 0.86 4.45 0.60", "O 2.57 -1.49 -0.06", "O -0.02 2.98 0.01", "O 2.59 4.46 0.05", "O 2.57 1.48 -0.05", "Ti 0.88 1.52 -1.12", "O 5.17 5.96 -0.06", "Ti 3.45 0.00 -0.97", "O -0.02 5.97 0.11", "Ti 0.86 -1.51 -1.01", "Ti -1.73 -0.02 -0.94", "O -2.60 1.48 -0.07", "O 5.16 0.00 -0.06", "O 2.58 7.46 -0.05", "O 5.17 2.97 -0.07", "Ti 3.41 5.97 -1.09", "N 1.74 6.01 -2.28", "N -0.93 4.47 -2.29", "N 1.75 2.93 -2.29"]}, "run_times": ["the RPA on PBEsol's orbitals, in the DFT code, 2 runs (108 to 123 atoms): 184 to 190 s each on one H200.", "the RPA on PBEsol's orbitals, for the free adsorbate, in the DFT code (15 atoms): 66 s on one H100."]}